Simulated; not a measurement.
{"formula": "AgCu2SbS4", "space_group": "I-42m", "property": "quasiparticle band gap", "method": {"name": "G₀W₀ from HSE06 with the DFT code's correction for the incomplete basis, without phonons or spin–orbit coupling", "program": "The DFT code, with the basis correction from", "known_error": "In our tests on 40 compounds of Cu, G₀W₀ from HSE06 with the basis correction and the self-energy's diagonal alone missed 27 measured band gaps by 0.2 eV on average (by 5% in the median) and by 0.9 at worst, and was too wide in 20 and too narrow in 7. It lay from 0.15 eV above to 0.96 eV above the 13 measured optical gaps, which excitons can lower, and differed from them by 14% in the median. Spin–orbit coupling was included in 1 of those tests."}, "notes": ["Spin–orbit coupling on Sb can narrow the gap by tenths of an eV or more where its p or d states form a band edge, above all a degenerate one.", "The remaining notes are on the crystal's structure and ground state.", "r²SCAN puts Cu's and Ag's filled d levels too high, so such a compound's gap is typically 0.6 to 1.1 eV too narrow, and can close."], "structure": {"cell": {"a": 5.579, "c": 10.71}, "sites": [["Ag", "2a", 0, 0, 0], ["Cu", "4d", 0, 0.5, 0.25], ["Sb", "2b", 0, 0, 0.5], ["S", "8i", 0.2402, 0.2402, 0.3603]], "relaxed_in": "r²SCAN", "starting_structure": "a calculated one from the Alexandria database"}, "values": {"band_gap_eV": 0.86, "gap_type": "direct", "valence_top_at": "Γ", "conduction_bottom_at": "Γ", "least_direct_gap_eV": 0.86, "numerical_error_eV": 0.25, "quasiparticle_weight_at_valence_top": 0.73, "quasiparticle_weight_at_conduction_bottom": 0.77, "gap_between_the_same_states_in_HSE06_eV": 0.71, "gap_between_the_same_states_with_bare_exchange_eV": 7.3, "band_gap_with_spin_orbit_eV": null}, "ground_state": {"method": "r²SCAN", "program": "dft", "energy_above_hull_meV_per_atom": 18, "band_gap_eV": 0.0, "band_gap_with_spin_orbit_eV": 0.0, "magnetic_order": "none"}, "notes_on_the_results": {"notes": ["On 108 k-points, with the screening and the empty bands cut off at 100 eV, G₀W₀'s gap is an unconverged 0.49 eV between the final edge states. Extrapolating the mesh, from 32 and 108 points, changes that by +0.02 eV. The DFT code's own correction for the incomplete basis, taken from two further runs on that finer mesh, one without it and one with it and with the program's own choice of bands and screening cutoff, changes it by +0.35 eV. The numerical error is about ±0.25 eV, mostly from the basis. The basis's share of that error isn't measured for this crystal, but is taken as 40% of the correction, and at least 0.25 eV.", "The compact d levels of Ag and Cu converge very slowly with the basis in GW, so where they form a band edge, the gap rests on the DFT code's correction for that basis, and may be off by a few tenths of an eV.", "The gap with spin–orbit coupling isn't given. The coupling's effect is taken from r²SCAN's band edges, and without a hybrid the crystal has hardly any gap.", "As is usual, this G₀W₀ takes only the self-energy's diagonal, and linearises the quasiparticle equation. The weights Z are from the runs without the basis correction.", "The DFT code gives the quasiparticle levels and their correction for the basis, and our own scripts extrapolate them in k-points and interpolate them onto a denser mesh of k-points."]}, "run_times": {"this_property": ["G₀W₀@HSE06 quasiparticle energies with their ground state (8 atoms, 32 k-points, 426 bands, 100 eV screening cutoff): 68 s on 4 vCPUs (AMD EPYC).", "G₀W₀@HSE06 quasiparticle energies with their ground state (8 atoms, 108 k-points, 426 bands, 100 eV screening cutoff): 61 s on 16 vCPUs (AMD EPYC).", "r²SCAN single point with band energies (8 atoms, 245 k-points, bands at 19 k-points): 9 s on 4 vCPUs (AMD EPYC).", "G₀W₀@HSE06 quasiparticle energies without the basis correction, with their ground state (8 atoms, 108 k-points, 426 bands, 100 eV screening cutoff): 4.0 min on 4 vCPUs (Intel Xeon).", "G₀W₀@HSE06 quasiparticle energies with the basis correction, with their ground state (8 atoms, 108 k-points, 270 bands, 100 eV screening cutoff): 2.8 min on 4 vCPUs (Intel Xeon).", "Together these used 48 vCPU-minutes."]}}